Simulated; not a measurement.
{"fragment": "CHCHCHC", "formula": "C4H3", "face": "W(110)", "about": "Part of a network of reactions for the thermal atomic layer deposition of W on itself. The slab was cut from the crystal at rev-vdW-DF2's lattice (a = 3.172 Å), and is 6.7 Å thick, with its lowest 50% of atoms held. In rev-vdW-DF2's tests of this slab with Cl, CO and an adatom, a finer k-mesh than the energies' moved an energy of adsorption by up to 0.04 eV (2.1%), a wider cell (where the site was the same) by 0.010 eV (0.5%), and more held layers by 0.02 eV (0.8%), where the percentages are of those energies' mean size.", "method": "Plane-wave PAW DFT. rev-vdW-DF2 made the structures and vibrations, from starts that learned potentials proposed, and r²SCAN+rVV10, optB88-vdW and RPBE are single points on those structures. optB88-vdW is close kin to rev-vdW-DF2, so their agreement shows little, and RPBE has no dispersion, so it binds large fragments too weakly. A star marks what is adsorbed. Each fragment is alone in its cell on a clean face, where a film that grows is crowded and rough. Energies are electronic, with no zero-point energy unless they say so. The slab is W64, with its lowest 32 atoms held, in a cell of 1.14 nm² by 22.5 Å, with a dipole correction. Its k-mesh is 3×3 for structures and 3×3 for energies, which are extrapolated from a Gaussian smearing of 0.2 eV. Each energy had a search for lower electronic states. rev-vdW-DF2's also tested for a magnet, and the other methods have spin only where it found one. Free molecules and solids were relaxed in rev-vdW-DF2 too, in cells and meshes of their own, and each method has one cutoff for them and the slab. Atoms count as bonded within 1.22 times the sum of their covalent radii plus 0.1 Å, and hollows of different stacking aren't told apart. Wavenumbers are with the slab held still, so by the reduced mass the stretch of a bond to one of its atoms is too low, by up to about half where that atom is much the lighter.", "search": "The learned potential PET-MAD relaxed 112 starts, which were made by docking it at random sites. It then tried 64 changes to the lowest. Another learned potential relaxed 144 more starts. DFT relaxed 2 of the proposed structures.", "known_errors": ["Against 9 binding energies of H, O and small molecules on Ru, Rh and Ir, derived from measurements, the mean absolute error was 0.33 eV (29% of the mean size) in rev-vdW-DF2, 0.49 (43%) in r²SCAN+rVV10, 0.33 (29%) in optB88-vdW and 0.29 (25%) in RPBE. In rev-vdW-DF2, all of them were too strong. RPBE's error is mostly that of NH₃ and two alkanes, which it binds too weakly or not at all. In rev-vdW-DF2, 7 differences between them of over 0.2 eV (0.61 on average) were 25% off, and 100% had the right sign. So rev-vdW-DF2 missed our pass mark (0.2 eV and 25%, with differences under 50% off and 85% right in sign). Trends between faces are barely tested. No measured case had a halogen, a precursor or a large ligand, or was on Mo or a compound.", "A random 75 early fragments were searched again, about three times as hard and from another seed. In rev-vdW-DF2 that found a state over 0.1 eV lower (3% of a mean formation energy) in 6 of them, by at most 0.8 eV. The larger ones among them had had about 50 to 65 starts on PET-MAD, where later ones have 112."], "first_starts_that_became_something_else_on_PET-MAD": {"C2H2* + CHC*": 9, "CHCHCCH*": 3, "cyclo[CCHCHCH]*": 2}, "formation_energy_eV": {"reaction": "4 CH4(g) → CHCHCHC* + 6.5 H2(g)", "rev-vdW-DF2": 2.22, "r²SCAN+rVV10": 2.39, "optB88-vdW": 2.4, "RPBE": 3.59, "range": "1.37 eV, 52% of their mean size (0.18 eV without RPBE)", "signs": "agree"}, "in_rev-vdW-DF2": {"bonded": "C to 3 W (×2); C to 1 W; C to 2 W", "bonds_to_the_slab_Å": {"C1–W(s)": [2.02, 2.22, 2.33], "C2–W(s)": [2.26], "C4–W(s)": [2.44, 2.53], "C6–W(s)": [2.2, 2.23, 2.28]}, "own_bonds_Å": {"C1–C2": 1.43, "C2–H3": 1.09, "C2–C4": 1.46, "C4–H5": 1.1, "C4–C6": 1.49, "C6–H7": 1.12}, "bader_charge_e": -1.86, "bader_charges_e": {"C1": -0.9, "C2": -0.14, "H3": 0.06, "C4": -0.2, "H5": 0.04, "C6": -0.75, "H7": 0.04}, "work_function_eV": {"clean": 5.02, "with_it": 4.64}, "d_band_centre_of_the_bonded_atoms_when_clean_eV": 0.0, "largest_move_of_a_slab_atom_Å": 0.14, "wavenumbers_cm-1": "182 218 289 328 378 435 466 484 633 702 752 842 899 1025 1079 1182 1279 1329 2713 2966 3033", "poses_and_their_eV_above_it_on_the_structures_mesh": [["C to 3 W (×2); C to 1 W; C to 2 W", 0.0], ["C to 3 W (×2); C to 1 W (×2); H to 1 W", 0.08]], "structure_Å": "C1 0.00 0.00 1.39; C2 -0.69 -0.93 2.22; H3 -0.20 -1.53 2.99; C4 -2.14 -1.02 2.06; H5 -2.64 -1.70 2.77; C6 -2.89 0.13 1.49; H7 -3.62 0.59 2.21; W(s) 1.16 1.02 0.08; W(s) -0.69 -1.67 0.09; W(s) -1.55 1.09 0.04; W(s) -3.41 -1.56 0.04; W(s) -4.33 1.03 0.05"}, "run_times": ["a search for a fragment's poses with the learned potential PET-MAD (71 atoms): 754 s on 16 vCPUs (Intel Xeon).", "relaxations with a learned potential, and not DFT (71 atoms): 24 s on one shared H100.", "rev-vdW-DF2 relaxation of a slab, 3 runs (64 to 71 atoms): 78 to 478 s each on 16 vCPUs (Intel Xeon).", "rev-vdW-DF2 single point on a slab, with a search for lower electronic states, 4 runs (64 to 71 atoms): 35 to 1,473 s each on 16 vCPUs (AMD EPYC, Intel Xeon).", "r²SCAN+rVV10 single point on a slab, with a search for lower electronic states, 2 runs (64 to 71 atoms): 147 to 196 s each on 16 vCPUs (AMD EPYC, Intel Xeon).", "optB88-vdW single point on a slab, with a search for lower electronic states, 2 runs (64 to 71 atoms): 60 to 75 s each on 16 vCPUs (AMD EPYC).", "RPBE single point on a slab, with a search for lower electronic states, 2 runs (64 to 71 atoms): 36 to 43 s each on 16 vCPUs (AMD EPYC).", "rev-vdW-DF2 force constants of an adsorbate by finite differences in the DFT code, 2 runs (71 atoms): 491 to 891 s each on 16 vCPUs (AMD EPYC)."]}